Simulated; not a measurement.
{"formula": "PbFe2(P2O7)2", "space_group": "P-1", "property": "band gap and magnetic moments under pressure", "method": {"name": "r²SCAN+U (U = 2.5 eV on Fe), from cells of slightly less and more volume with the shape and atoms relaxed, at 0 K", "program": "dft", "known_error": "In our tests of r²SCAN on nine mostly stiff crystals without moments, the gap's dE/d ln V was on average 1.0 eV from the measured one and its dE/dP 7 meV per GPa, though a soft crystal's error per GPa can be many times that, and those tests say nothing of a magnet's slopes."}, "notes": ["The slopes leave out spin–orbit coupling, which can change them.", "The remaining notes are on the crystal's structure and ground state.", "In our tests on oxides, the gap in r²SCAN with a U missed measured ones by 0.5 eV on average, and was about as often too wide as too narrow.", "r²SCAN+U can choose the wrong magnetic order, or give one to a crystal that really has none."], "caution": "Some of these results are doubtful; see the notes after them.", "structure": {"cell": {"a": 4.819, "b": 7.146, "c": 7.888, "alpha": 89.71, "beta": 87.62, "gamma": 73.23}, "sites": [["Pb", "1a", 0, 0, 0], ["Fe", "1b", 0, 0, 0.5], ["Fe", "1e", 0.5, 0.5, 0], ["P", "2i", 0.0341, 0.3816, 0.2472], ["P", "2i", 0.3827, 0.2301, 0.7021], ["O", "2i", 0.0888, 0.198, 0.3501], ["O", "2i", 0.116, 0.6465, 0.9159], ["O", "2i", 0.1831, 0.0973, 0.7063], ["O", "2i", 0.191, 0.445, 0.6501], ["O", "2i", 0.3084, 0.4374, 0.2079], ["O", "2i", 0.3781, 0.8207, 0.4318], ["O", "2i", 0.4855, 0.2426, 0.8835]], "relaxed_in": "r²SCAN+U (U = 2.5 eV on Fe)", "starting_structure": "a measured one from the Crystallography Open Database"}, "values": {"gap_slope_with_pressure_meV_per_GPa": null, "gap_slope_with_log_volume_eV": null, "least_direct_gap_slope_with_log_volume_eV": -0.3, "log_moment_slope_with_log_volume": 0.01, "hydrostatic_bulk_modulus_GPa": 72.5}, "ground_state": {"method": "r²SCAN+U", "program": "dft", "energy_above_hull_meV_per_atom": 0, "band_gap_eV": 2.74, "band_gap_with_spin_orbit_eV": 2.72, "magnetic_order": "ferrimagnetic"}, "notes_on_the_results": {"notes": ["With 2% less and more volume (steps of 0.02 in ln V), and the shape and atoms relaxed, in the same magnetic order, the pressure changes by +1.52 and −1.38 GPa, which is a bulk modulus of 72.5 GPa. Each 1% of volume changes a by 0.35%, b by 0.08% and c by 0.46%, and the angles too.", "The r²SCAN+U gap changes by +2 meV when squeezed and by −19 meV when stretched. Those make no single slope. The squeezed side alone gives a dE/d ln V of −0.11 eV and the stretched side −0.94, and neither counts as a result.", "The least direct gap changes by +2 meV when squeezed and by −10 meV when stretched, so its dE/d ln V is −0.30 eV and its dE/dP is 4.1 meV per GPa. The two sides differ, so that slope is rough.", "The integral of the spin density's size, which is 0.47 μB per atom, changes by −0.01% when squeezed and by +0.01% when stretched, so d ln m/d ln V is 0.01.", "A slope of under 1 eV in the volume is within the method's error, so even its sign is unsure.", "The remaining notes are on the crystal's structure and ground state.", "Its opposed Fe moments are equal, as in an antiferromagnet, and it counts as ferrimagnetic only because no symmetry relates their sites."]}, "run_times": {"this_property": ["r²SCAN+U relaxation in a fixed cell, 9 runs (21 atoms, 160 k-points, spin-polarised): from 62 s (6 steps) to 3.3 min (5 steps) on 16 vCPUs, summing to 18 min.", "r²SCAN+U single point with band energies, 3 runs (21 atoms, 160 k-points, spin-polarised): from 56 s (bands at 64 k-points) to 90 s (bands at 84 k-points) on 16 vCPUs (Intel Xeon), summing to 3.9 min.", "Together these used 5.9 vCPU-hours."]}}